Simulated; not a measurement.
{"formula": "Ca2CeNbO6", "space_group": "Pc", "property": "relaxed structure and formation energy", "method": {"name": "r²SCAN+U (U = 1 eV on Ce)", "program": "dft", "known_error": "On oxides and halides of Ce and uranium in our tests, it missed measured formation enthalpies by 0.04 eV per atom on average."}, "notes": ["A learned potential took the relaxation's first steps, and DFT finished it. No distortion of lower symmetry was looked for, except any that an order of spins or orbitals brings, so the crystal may be unstable against one.", "The hull is built from a list of measured and predicted phases of these elements, in the same method. Most of those were relaxed by a learned potential and then loosely by DFT, which in a few left the potential's cell as it was.", "The energies of the metals with a U, and of O₂, F₂ and Cl₂, each have a shift that is fitted to measured formation enthalpies.", "A label such as Ca1 counts that element's sites, in the structure's order.", "The formation energy is relative to fcc Ca, Ce's fitted energy, bcc Nb and O₂'s fitted energy.", "Our list of phases has no other structure of this formula, so none was compared.", "The electrons with a U may settle in several states, and this is the lowest that a search found in this cell. The moment on Ce is the spin alone, without the orbital moment, which opposes the spin and is usually larger.", "In our tests on UO₂, CeO₂ and CeF₃, the gap in r²SCAN+U was about 1 to 3 eV too narrow (against the measured gaps in Chen and Kaltsoyannis, J. Phys. Chem. C 126, 11426, 2022; Lukens et al., Chemical Science, 2023; and Itoh et al., Journal of Luminescence, 2009).", "r²SCAN+U can choose the wrong magnetic order, or give one to a crystal that really has none."], "caution": "Some of these results are doubtful; see the notes after them.", "values": {"formation_energy_eV_per_atom": -3.451, "energy_above_hull_meV_per_atom": 1, "band_gap_eV": 1.31, "gap_is_direct": true, "least_direct_gap_eV": 1.31, "density_g_per_cm3": 5.02, "volume_Å3_per_atom": 13.53, "magnetic_order": "ferromagnetic", "kind_of_order_is_decided_in_this_method": false, "net_moment_μB_per_formula_unit": 1.0, "dimensions_of_bonding": 3, "is_polar": true, "nearest_neighbours_Å": {"Nb–O": 1.97, "Ca–O": 2.27, "Ce–O": 2.31}, "neighbours": {"Ca1": "8 O at 2.35 to 2.96 Å [1 more O at 3.44 Å]", "Ca2": "6 O at 2.27 to 2.34 Å [CaO₆ octahedron, angles 85 to 96°]", "Ce": "8 O at 2.31 to 3.05 Å [1 more O at 3.48 Å]", "Nb": "6 O at 1.97 to 2.03 Å [NbO₆ octahedron, angles 87 to 93°]", "O1 and O3": "1 Nb at 1.99 to 2.01 Å, 3 Ca (1 at 2.27 to 2.30 and 2 at 2.65 to 2.96 Å) and 1 Ce at 2.35 to 2.36 Å", "O2": "1 Nb at 1.97 Å, 2 Ca at 2.31 and 2.37 Å and 2 Ce at 2.77 and 2.84 Å", "O4 and O5": "1 Nb at 1.98 to 2.03 Å, 2 Ca at 2.32 to 2.40 Å and 1 Ce at 2.31 to 2.47 Å", "O6": "1 Nb at 2.00 Å, 2 Ca at 2.34 and 2.38 Å and 2 Ce at 2.62 and 3.05 Å"}, "shortest_distances_of_other_pairs_Å": {"Ca–Ca": 3.3, "Ca–Ce": 3.31, "Ca–Nb": 3.32, "Ce–Nb": 3.37}, "lowest_mixture_of_other_formulas": [{"formula": "Ca4Nb2O9", "space_group": "P2_1/c", "share_of_atoms": 0.5, "formation_energy_eV_per_atom": -3.332, "structure_is_from": "the Materials Project"}, {"formula": "Ce3NbO7", "space_group": "Cmcm", "share_of_atoms": 0.367, "formation_energy_eV_per_atom": -3.674, "structure_is_by_analogy": true}, {"formula": "CaO", "space_group": "Fm-3m", "share_of_atoms": 0.133, "formation_energy_eV_per_atom": -3.293, "structure_is_from": "the Materials Project"}], "energy_above_that_mixture_meV_per_atom": 1}, "structure": {"cell": {"a": 5.637, "b": 5.893, "c": 9.902, "beta": 124.62}, "sites": [["Ca", "2a", 0, 0.1929, 0], ["Ca", "2a", 0.2304, 0.249, 0.7484], ["Ce", "2a", 0.4626, 0.3017, 0.4915], ["Nb", "2a", 0.7288, 0.2473, 0.2466], ["O", "2a", 0.0749, 0.0656, 0.3078], ["O", "2a", 0.3901, 0.4207, 0.1997], ["O", "2a", 0.4928, 0.0385, 0.6805], ["O", "2a", 0.6202, 0.3002, 0.0208], ["O", "2a", 0.8435, 0.1922, 0.4791], ["O", "2a", 0.9759, 0.4742, 0.8202]], "relaxed_in": "r²SCAN+U (U = 1 eV on Ce)", "before_relaxation": {"source": "a guess, made by putting other elements into another crystal's structure, and relaxing or resizing it with learned potentials", "space_group": "Pc", "cell": {"a": 5.641, "b": 5.922, "c": 9.922, "beta": 124.46}, "sites": [["Ca", "2a", 0, 0.1917, 0], ["Ca", "2a", 0.2271, 0.2454, 0.7457], ["Ce", "2a", 0.4569, 0.3075, 0.4892], ["Nb", "2a", 0.7248, 0.2497, 0.244], ["O", "2a", 0.0736, 0.0693, 0.305], ["O", "2a", 0.3826, 0.4255, 0.1953], ["O", "2a", 0.4815, 0.0355, 0.6712], ["O", "2a", 0.6176, 0.3036, 0.0161], ["O", "2a", 0.8333, 0.1896, 0.476], ["O", "2a", 0.9732, 0.4697, 0.8185]]}}, "notes_on_the_results": {"notes": ["The lowest orders that were compared lie within 1 meV per magnetic atom of each other, so in this method the crystal would order only below about 10 K, if at all, unless other pairs of spins couple more strongly.", "Through its 8 O, Ca1 shares faces with 1 Ca and 1 Nb, edges with 2 Ca, 4 Ce and 2 Nb, and corners with 5 Ca, 2 Ce and 1 Nb. Through its 6 O, Ca2 shares faces with 1 Ca and 1 Ce, edges with 2 Ca and 2 Ce, and corners with 1 Ca (Ca–O–Ca 111°), 1 Ce and 6 Nb. Through its 8 O, Ce shares faces with 1 Ca and 1 Nb, edges with 6 Ca and 2 Nb, and corners with 3 Ca, 4 Ce and 1 Nb. Through its 6 O, Nb shares faces with 1 Ca and 1 Ce, edges with 2 Ca and 2 Ce, and corners with 7 Ca and 1 Ce.", "The relaxed crystal is itself among the listed phases, one built by analogy with a form of Ca₂NdNbO₆.", "The magnetic order is undecided, since the lowest states are too close to rank with confidence.", "Occupations of the f shells' natural orbitals, out of 1 for each spin, with U = 1 eV on Ce: Ce, majority 0.99, 0.03 × 2, 0.02 × 2, 0.01 × 2 and minority 0.02 × 3, 0.01 × 4.", "The band gap is direct, at Γ. Both edges of the gap belong to the majority spin. The valence bands are as high at the zone-boundary point k = (0, 0.5, 0), to within 0.01 eV. Here k is in the reciprocal axes of the conventional cell."]}, "run_times": {"relaxation_and_ground_state": ["The learned potential PET-MAD, first guess at the structure, which DFT may not use (20 atoms): 16 s on 4 vCPUs (AMD EPYC).", "r²SCAN+U single point, 8 runs (20 atoms): from 42 s (36 k-points, light settings) to 5.0 min (36 k-points, spin-polarised) on 4 vCPUs (Intel Xeon), summing to 15 min.", "r²SCAN+U single point, 13 runs (spin-polarised): from 27 s (40 atoms, 16 k-points, light settings) to 12 min (20 atoms, 150 k-points) on 16 vCPUs, summing to 31 min.", "r²SCAN+U search for the lowest filling of the orbitals, 2 runs (20 atoms, 12 k-points, spin-polarised, light settings): 3.9 to 4.6 min each on 4 vCPUs (Intel Xeon).", "r²SCAN+U relaxation, with its SCF unconverged (20 atoms, 36 k-points, spin-polarised, 1 step): 3.7 min on 16 vCPUs (Intel Xeon).", "r²SCAN+U relaxation (20 atoms, 36 k-points, spin-polarised, 10 steps): 12 min on 16 vCPUs (Intel Xeon).", "r²SCAN+U single point with band energies, 2 runs (20 atoms, 150 k-points, spin-polarised): 99 s (bands at 97 k-points) and 2.3 min (bands at 20 k-points) on 16 vCPUs (Intel Xeon).", "Together these used 15 vCPU-hours."]}}